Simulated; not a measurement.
{"formula": "La6RuAu5", "space_group": "Immm", "property": "optical response and colour of a metal", "method": {"name": "r²SCAN", "program": "dft", "known_error": "In our tests on 21 metals, its reflectance near 633 nm missed the measured one by 4 percentage points in the median, but by 19 to 28 in copper, TiN and AuAl₂, and in an earlier test by 38 in VN."}, "notes": ["The spectrum is that of independent particles, without local fields or spin–orbit coupling. The free electrons' damping isn't calculated, but taken as 0.1 eV. The transitions between bands are smeared by 0.1 eV, and their lifetimes, which would smooth peaks and dips, are left out.", "A reflectance is a flat surface's at normal incidence, and the colour is that of its mirror reflection in daylight. They and ε are means over polarisations. The film is free-standing and has that mean ε, and the sunlight is AM1.5G. The sphere is far smaller than the wavelength, and a value for a range is a mean over photon energy.", "r²SCAN puts the filled d bands of Au too high, so any transitions from them begin too low, in a true metal by some tenths of an eV. r²SCAN misplaces the f levels of La, so the transitions from or to them are unreliable.", "The lowest plasmon is taken as the first energy at which ε₁ rises through zero with an ε₂ under 2, or under 5 if that zero is sharp. The strongest peak of energy loss can lie far higher. Over 8 eV ε₁ often grazes zero, so the plasmon can be many eV wide, and another zero could have counted. Its energy hasn't been tested against measurement."], "structure": {"cell": {"a": 5.247, "b": 7.445, "c": 15.925}, "sites": [["La", "4g", 0, 0.2312, 0], ["La", "8l", 0, 0.2602, 0.3428], ["Ru", "2b", 0, 0.5, 0.5], ["Au", "2c", 0.5, 0.5, 0], ["Au", "4i", 0, 0, 0.1854], ["Au", "4j", 0.5, 0, 0.3307]], "relaxed_in": "r²SCAN", "starting_structure": "a calculated one from the Alexandria database"}, "values": {"unscreened_plasma_energy_of_free_electrons_eV": 3.55, "least_unscreened_plasma_energy_over_polarisations_eV": 3.34, "polarisation_of_plasmon_and_onset": "none, as they are those of the mean ε", "lowest_plasmon_eV": 10.85, "interband_onset_eV": null, "reflectance_percent": {"450 nm": 50, "550 nm": 63, "633 nm": 59, "650 nm": 57}, "permittivity_at_633_nm": {"ε1": -3.4, "ε2": 23}, "interband_ε2": {"0.5 eV": 80, "0.75 eV": 34, "1 eV": 21, "1.25 eV": 15, "1.5 eV": 16, "2 eV": 22, "3 eV": 7.4, "5 eV": 9.4}, "plasmonic_quality_−ε1/ε2_at_633_nm": 0.15, "colour_CIELAB": {"L*": 82, "a*": -4, "b*": 10, "C*": 11}, "sunlight_absorbed_by_an_opaque_piece_percent": 39, "daylight_through_a_10_nm_film_percent": 27, "width_of_hyperbolic_range_eV": 0.0, "absorption_of_a_small_sphere_in_water_um2_per_um3": {"400 to 700 nm": 23, "700 to 1350 nm": 7.1}, "mean_interband_ε2_from_800_to_2500_nm": 27}, "ground_state": {"method": "r²SCAN", "program": "dft", "energy_above_hull_meV_per_atom": 73, "magnetic_order": "none"}, "notes_on_the_results": {"notes": ["The free electrons' plasma energy is 3.55 eV (3.7 along a, 3.6 along b and 3.3 along c). The mean ε₁ first rises through zero at 1.54 eV, but with an ε₂ of 18 that is too damped to count as a plasmon. The lowest zero that is sharp, or has little loss, is the plasmon at 10.85 eV.", "Up to 8 eV, the mean ε₂ of the transitions between bands has local peaks of 22 at 1.9 eV and 11 at 4.8 eV. It is already over 1 at 0.3 eV, the lowest energy that is looked at, so no onset is given. A clear window, in which it stays under 1 just above the plasmon, is looked for only where the plasmon lies under 5 eV.", "Between 0.5 and 5 eV, a small sphere of it in water absorbs with its most prominent peak at 4.08 eV, where its cross-section for each volume is 46 μm² per μm³ and ε is 0.51 + 6.9i for the polarisation that absorbs most. The sphere's plasmon needs ε₁ near −3.5 and a small ε₂.", "From 3.14 eV to 3.71 eV, ε₁ is negative for one polarisation and positive for another, and that is the widest of several such stretches. But to count as hyperbolic it has to be larger in size than ε₂ in both, and no such range is 0.05 eV wide. Within that stretch it comes nearest at 3.29 eV, where ε is −0.82 + 7.3i along a, −0.40 + 7.8i along b and 0.85 + 8.0i along c."]}, "run_times": {"this_property": ["r²SCAN single point with independent-particle optics (12 atoms, 192 k-points, 96-point k-mesh for the optics, 253 bands, k·p interpolation between the k-points): 5.1 min on 4 vCPUs (Intel Xeon)."]}}